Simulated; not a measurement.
{"formula": "AuSn2Sb", "space_group": "R3m", "property": "optical response and colour of a metal", "method": {"name": "r²SCAN+rVV10", "program": "dft", "known_error": "In our tests on 21 metals, its reflectance near 633 nm missed the measured one by 4 percentage points in the median, but by 19 to 28 in copper, TiN and AuAl₂, and in an earlier test by 38 in VN."}, "notes": ["The spectrum is that of independent particles, without local fields or spin–orbit coupling. The free electrons' damping isn't calculated, but taken as 0.1 eV. The transitions between bands are smeared by 0.1 eV, and their lifetimes, which would smooth peaks and dips, are left out.", "A reflectance is a flat surface's at normal incidence, and the colour is that of its mirror reflection in daylight. They and ε are means over polarisations. The film is free-standing and has that mean ε, and the sunlight is AM1.5G. The sphere is far smaller than the wavelength, and a value for a range is a mean over photon energy.", "r²SCAN+rVV10 puts the filled d bands of Au too high, so any transitions from them begin too low, in a true metal by some tenths of an eV.", "The lowest plasmon is taken as the first energy at which ε₁ rises through zero with an ε₂ under 2, or under 5 if that zero is sharp. The strongest peak of energy loss can lie far higher. Over 8 eV ε₁ often grazes zero, so the plasmon can be many eV wide, and another zero could have counted. Its energy hasn't been tested against measurement."], "caution": "The crystal's structure or ground state is in some doubt; see the notes after the results.", "structure": {"cell": {"a": 4.169, "c": 20.653}, "sites": [["Au", "3a", 0, 0, 0], ["Sn", "3a", 0, 0, 0.4039], ["Sn", "3a", 0, 0, 0.5907], ["Sb", "3a", 0, 0, 0.8339]], "relaxed_in": "r²SCAN+rVV10", "starting_structure": "a calculated one from the Alexandria database"}, "values": {"unscreened_plasma_energy_of_free_electrons_eV": 7.16, "least_unscreened_plasma_energy_over_polarisations_eV": 6.09, "polarisation_of_plasmon_and_onset": "along c", "lowest_plasmon_eV": 12.8, "interband_onset_eV": null, "reflectance_percent": {"450 nm": 73, "550 nm": 73, "633 nm": 76, "650 nm": 76}, "permittivity_at_633_nm": {"ε1": -23, "ε2": 25}, "interband_ε2": {"0.5 eV": 77, "0.75 eV": 94, "1 eV": 57, "1.25 eV": 42, "1.5 eV": 36, "2 eV": 23, "3 eV": 11, "5 eV": 3.7}, "plasmonic_quality_−ε1/ε2_at_633_nm": 0.95, "colour_CIELAB": {"L*": 89, "a*": 2, "b*": 1, "C*": 3}, "sunlight_absorbed_by_an_opaque_piece_percent": 24, "daylight_through_a_10_nm_film_percent": 17, "width_of_hyperbolic_range_eV": 0.0, "absorption_of_a_small_sphere_in_water_um2_per_um3": {"400 to 700 nm": 9.6, "700 to 1350 nm": 2.4}, "mean_interband_ε2_from_800_to_2500_nm": 63}, "ground_state": {"method": "r²SCAN+rVV10", "program": "dft", "energy_above_hull_meV_per_atom": 99, "magnetic_order": "none"}, "notes_on_the_results": {"notes": ["The free electrons' plasma energy is 7.16 eV (6.1 across c and 8.9 along c). The plasmon is given for light polarised along c, where the crystal conducts best. With the transitions between bands, the lowest plasmon lies at 12.80 eV, where that polarisation's ε₁ rises through zero and ε₂, with the free electrons' part, is 0.71.", "Up to 8 eV, the mean ε₂ of the transitions between bands has a local peak of 110 at 0.6 eV. For light polarised along c, the ε₂ of the transitions between bands is already over 1 at 0.3 eV, the lowest energy that is looked at, so no onset is given. A clear window, in which it stays under 1 just above the plasmon, is looked for only where the plasmon lies under 5 eV.", "At 633 nm, by axis, ε is −17 + 27i across c and −37 + 20i along c. Depending on the polarisation, it reflects 71% across c and 86% along c, a contrast of 15 points.", "The absorption of a small sphere of it in water has no strong, clear peak between 0.5 and 5 eV, but rises to 114 μm² per μm³ by 5 eV. The sphere's plasmon needs ε₁ near −3.5 and a small ε₂.", "The remaining notes are on the crystal's structure and ground state.", "Another structure of this formula, one from Alexandria in space group R-3m, lies 59 meV per atom below the crystal."]}, "run_times": {"this_property": ["r²SCAN+rVV10 single point with independent-particle optics (4 atoms, 784 k-points, 62 bands, k·p interpolation between the k-points): 2.0 min on 4 vCPUs (Intel Xeon)."]}}